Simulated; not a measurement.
{"formula": "C7H13BCl3NTi", "space_group": "P2_1", "property": "electric field gradients and quadrupole couplings", "method": {"name": "r²SCAN+rVV10", "program": "dft", "known_error": "In our tests on 74 crystals, 83 quadrupole couplings of various elements lay typically 10% from the measured ones, and within 25% four times in five, though small ones can be far off."}, "notes": ["The gradients are for atoms at rest. Vzz is the tensor's principal value of largest size. A coupling is the size of eQVzz/h, for the isotope's tabulated quadrupole moment Q (Stone, IAEA, INDC(NDS)-0833, 2021). A site's number counts its element's sites in the structure's order.", "Our tests had no ²H, and no ¹⁴N in a molecule. Where water or a CH₃, NH₃ or NH₄ group turns, a measured coupling is an average, and can be far smaller.", "The remaining notes are on the crystal's structure and ground state.", "In a crystal of molecules, the gap in r²SCAN+rVV10 was typically 35 to 45% narrower than by G₀W₀ in our tests."], "caution": "Some of these results are doubtful; see the notes after them.", "values": {"sites": {"N": {"Vzz_1e21_V_per_m2": 4.25, "asymmetry": 0.7, "isotope": "14N", "quadrupole_coupling_size_MHz": 2.1, "highest_NQR_line_MHz": 1.94}, "H1": {"Vzz_1e21_V_per_m2": 2.77, "asymmetry": 0.08, "isotope": "2H", "quadrupole_coupling_size_MHz": 0.192, "highest_NQR_line_MHz": 0.148}, "H2": {"Vzz_1e21_V_per_m2": 2.77, "asymmetry": 0.07, "isotope": "2H", "quadrupole_coupling_size_MHz": 0.192, "highest_NQR_line_MHz": 0.147}, "H3": {"Vzz_1e21_V_per_m2": 2.85, "asymmetry": 0.11, "isotope": "2H", "quadrupole_coupling_size_MHz": 0.197, "highest_NQR_line_MHz": 0.153}, "H4": {"Vzz_1e21_V_per_m2": 2.74, "asymmetry": 0.06, "isotope": "2H", "quadrupole_coupling_size_MHz": 0.19, "highest_NQR_line_MHz": 0.145}, "H5": {"Vzz_1e21_V_per_m2": 2.86, "asymmetry": 0.01, "isotope": "2H", "quadrupole_coupling_size_MHz": 0.198, "highest_NQR_line_MHz": 0.149}, "H6": {"Vzz_1e21_V_per_m2": 2.8, "asymmetry": 0.03, "isotope": "2H", "quadrupole_coupling_size_MHz": 0.193, "highest_NQR_line_MHz": 0.147}, "H7": {"Vzz_1e21_V_per_m2": 2.77, "asymmetry": 0.02, "isotope": "2H", "quadrupole_coupling_size_MHz": 0.192, "highest_NQR_line_MHz": 0.145}, "H8": {"Vzz_1e21_V_per_m2": 2.8, "asymmetry": 0.04, "isotope": "2H", "quadrupole_coupling_size_MHz": 0.193, "highest_NQR_line_MHz": 0.147}, "H9": {"Vzz_1e21_V_per_m2": 2.88, "asymmetry": 0.01, "isotope": "2H", "quadrupole_coupling_size_MHz": 0.199, "highest_NQR_line_MHz": 0.15}, "H10": {"Vzz_1e21_V_per_m2": 2.76, "asymmetry": 0.03, "isotope": "2H", "quadrupole_coupling_size_MHz": 0.191, "highest_NQR_line_MHz": 0.144}, "H11": {"Vzz_1e21_V_per_m2": 2.84, "asymmetry": 0.02, "isotope": "2H", "quadrupole_coupling_size_MHz": 0.196, "highest_NQR_line_MHz": 0.148}, "H12": {"Vzz_1e21_V_per_m2": 2.77, "asymmetry": 0.03, "isotope": "2H", "quadrupole_coupling_size_MHz": 0.192, "highest_NQR_line_MHz": 0.145}, "H13": {"Vzz_1e21_V_per_m2": 2.83, "asymmetry": 0.03, "isotope": "2H", "quadrupole_coupling_size_MHz": 0.195, "highest_NQR_line_MHz": 0.148}, "Ti": {"Vzz_1e21_V_per_m2": -2.19, "asymmetry": 0.86, "isotope": "49Ti", "quadrupole_coupling_size_MHz": 13.1, "highest_NQR_line_MHz": 2.59}, "B": {"Vzz_1e21_V_per_m2": 2.92, "asymmetry": 0.74, "isotope": "11B", "quadrupole_coupling_size_MHz": 2.86, "highest_NQR_line_MHz": 1.56}, "C1": {"Vzz_1e21_V_per_m2": 3.45, "asymmetry": 0.06}, "C2": {"Vzz_1e21_V_per_m2": -2.25, "asymmetry": 0.36}, "C3": {"Vzz_1e21_V_per_m2": 3.39, "asymmetry": 0.11}, "C4": {"Vzz_1e21_V_per_m2": -1.11, "asymmetry": 0.09}, "C5": {"Vzz_1e21_V_per_m2": 0.98, "asymmetry": 0.2}, "C6": {"Vzz_1e21_V_per_m2": 2.81, "asymmetry": 0.84}, "C7": {"Vzz_1e21_V_per_m2": 0.63, "asymmetry": 0.21}, "Cl1": {"Vzz_1e21_V_per_m2": 7.39, "asymmetry": 0.8, "Vzz_axis": "at 14° to its shortest bond (to Ti)", "isotope": "35Cl", "quadrupole_coupling_size_MHz": 14.6, "highest_NQR_line_MHz": 8.04}, "Cl2": {"Vzz_1e21_V_per_m2": 6.16, "asymmetry": 0.58, "Vzz_axis": "towards a neighbouring Ti", "isotope": "35Cl", "quadrupole_coupling_size_MHz": 12.2, "highest_NQR_line_MHz": 6.42}, "Cl3": {"Vzz_1e21_V_per_m2": 6.54, "asymmetry": 0.65, "Vzz_axis": "at 12° to its shortest bond (to Ti)", "isotope": "35Cl", "quadrupole_coupling_size_MHz": 12.9, "highest_NQR_line_MHz": 6.91}}}, "structure": {"cell": {"a": 6.549, "b": 12.333, "c": 7.514, "beta": 105.86}, "sites": [["N", "2a", 0.2106, 0.0025, 0.4648], ["H", "2a", -0.0047, -0.0009, 0.1996], ["H", "2a", 0.0762, 0.1304, 0.2877], ["H", "2a", 0.1334, 0.8357, 0.3829], ["H", "2a", 0.2542, 0.0467, 0.2098], ["H", "2a", 0.2847, 0.2304, 0.5421], ["H", "2a", 0.2711, 0.6945, 0.6633], ["H", "2a", 0.3335, 0.4455, 0], ["H", "2a", 0.3531, 0.7484, 0.8906], ["H", "2a", 0.4206, 0.2136, 0.7774], ["H", "2a", 0.4627, 0.2353, 0.2411], ["H", "2a", 0.4468, 0.6911, 0.3933], ["H", "2a", 0.4284, 0.9173, 0.0549], ["H", "2a", 0.5005, 0.0532, 0.0258], ["Ti", "2a", 0.015, 0.968, 0.6674], ["B", "2a", 0.3436, 0.0575, 0.6298], ["C", "2a", 0.1282, 0.0472, 0.2795], ["C", "2a", 0.2076, 0.8906, 0.4942], ["C", "2a", 0.3264, 0.8665, 0.6753], ["C", "2a", 0.4013, 0.1802, 0.6391], ["C", "2a", 0.3721, 0.7549, 0.7512], ["C", "2a", 0.3921, 0.9656, 0.7712], ["C", "2a", 0.4992, 0.4707, 0.0269], ["Cl", "2a", 0.0073, 0.6278, 0.1933], ["Cl", "2a", 0.0421, 0.343, 0.1362], ["Cl", "2a", 0.2796, 0.4663, 0.5698]], "relaxed_in": "r²SCAN+rVV10", "starting_structure": "a measured one from the Crystallography Open Database"}, "ground_state": {"method": "r²SCAN+rVV10", "program": "dft", "energy_above_hull_meV_per_atom": 126, "magnetic_order": "none"}, "notes_on_the_results": {"notes": ["By Löwdin's projections, Cl1's p orbital along the axis of Vzz holds 1.71 electrons, and the two across it 1.87 each on average; Cl2's p orbital along the axis of Vzz holds 1.71 electrons, and the two across it 1.85 each on average; Cl3's p orbital along the axis of Vzz holds 1.71 electrons, and the two across it 1.86 each on average. These counts move charge from anions to cations, so they compare only between sites with like neighbours, and to about 0.03 electron. In our tests an imbalance of under 0.2 electron followed the gradient poorly.", "Where the asymmetry is near 1, Vzz's sign and axis say little.", "The remaining notes are on the crystal's structure and ground state.", "The crystal's relaxation moved far from the starting structure.", "Its volume ends 6% smaller than in the measured structure from which it began. The calculation leaves out thermal and zero-point expansion."]}, "run_times": {"this_property": ["r²SCAN+rVV10 single point with electric field gradients (52 atoms, 90 k-points): 36 s on 16 vCPUs (AMD EPYC).", "r²SCAN+rVV10 single point (52 atoms, 90 k-points): 52 s on 16 vCPUs (AMD EPYC).", "Together these used 23 vCPU-minutes."]}}